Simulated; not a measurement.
{"formula": "NaLi2Ru6O12", "space_group": "P-6", "property": "plasma frequency and Fermi velocity", "method": {"name": "r²SCAN", "program": "The DFT code and BoltzTraP2 26.3.1", "known_error": "In our tests on 28 metals, its plasma frequencies missed the measured ones by 13% in the median and were mostly too high, most of all in the magnets Fe and FeSn, at 1.7 and 2.6 times the measured."}, "notes": ["BoltzTraP2 interpolated the bands from 3954 irreducible k-points. The sums over the Fermi surface are at 300 K, without spin–orbit coupling. The plasma frequency is Drude's, unscreened. All electrons are taken to have one mean free path λ, which isn't calculated. Correlations that make electrons heavier are left out.", "These are the figures of the magnetic order that is given, and can change much with that order.", "The remaining notes are on the crystal's structure and ground state.", "Without a U, r²SCAN can turn an insulating oxide or halide with moments into a metal.", "r²SCAN can give a metal moments that are too large, or that the real one lacks, and can choose the wrong order."], "caution": "Some of these results are doubtful; see the notes after them.", "values": {"plasma_frequency_eV": 2.22, "rms_fermi_velocity_1e5_m_per_s": 2.51, "resistivity_times_mean_free_path_1e-16_ohm_m2": 29.3, "lowest_plasma_frequency_eV": 0.43, "highest_plasma_frequency_eV": 3.79, "resistivity_times_mean_free_path_along_best_axis_1e-16_ohm_m2": 10.4, "resistivity_times_mean_free_path_along_worst_axis_1e-16_ohm_m2": 327, "spin_polarisation_of_current_percent": -35}, "structure": {"cell": {"a": 9.425, "c": 2.743}, "sites": [["Na", "1a", 0, 0, 0], ["Li", "1c", "1/3", "2/3", 0], ["Li", "1f", "2/3", "1/3", 0.5], ["Ru", "3j", 0.0151, 0.3535, 0], ["Ru", "3k", 0.3608, 0.346, 0.5], ["O", "3j", 0.1112, 0.8061, 0], ["O", "3j", 0.5463, 0.4122, 0], ["O", "3k", 0.1323, 0.5382, 0.5], ["O", "3k", 0.2804, 0.103, 0.5]], "relaxed_in": "r²SCAN", "starting_structure": "a calculated one from the Materials Project"}, "ground_state": {"method": "r²SCAN", "program": "dft", "energy_above_hull_meV_per_atom": 46, "magnetic_order": "ferrimagnetic"}, "notes_on_the_results": {"notes": ["The plasma frequency is 0.43 eV in the ab plane and 3.79 along c, with a root mean square of 2.22.", "The resistivity times λ is 327 × 10⁻¹⁶ Ω m² in the ab plane and 10.4 along c, with a harmonic mean of 29.3.", "The mean plasma frequency is 1.26 eV for the majority spin and 1.83 eV for the minority spin, which add in squares. In these sums the two spins have 0.09 and 0.21 states per eV and atom, with root-mean-square velocities of 2.58 and 2.48 × 10⁵ m/s. With one relaxation time, the current's spin polarisation is 35%, in favour of the minority spin.", "Its free electrons move almost only along one direction. Such a metal often opens a gap by a Peierls distortion, which needs a larger cell or less symmetry than the relaxation allows.", "The remaining notes are on the crystal's structure and ground state.", "The crystal's relaxation moved far from the starting structure.", "The crystal's relaxation began in space group P-3 with 21 atoms in the primitive cell, and didn't keep that symmetry.", "Another structure of this formula, one from the Materials Project in space group P-1, lies 33 meV per atom below the crystal.", "The ground state leaves out spin–orbit coupling, which is strong on Ru, and can change or remove the moments, and with them the order and any gap."]}, "run_times": {"this_property": ["r²SCAN single point with band energies, 15 runs (21 atoms, 450 k-points, spin-polarised): from 2.5 min (bands at 320 k-points) to 4.1 min (bands at 565 k-points) on 16 vCPUs (AMD EPYC), summing to 48 min.", "BoltzTraP2, band interpolation and Boltzmann transport, 3 runs (21 atoms): from 7 s (21 bands, 181 irreducible k-points) to 17 s (22 bands, 1,444 irreducible k-points) on 4 vCPUs (AMD EPYC), summing to 32 s.", "BoltzTraP2, band interpolation and Boltzmann transport (21 atoms, 22 bands, 3,954 irreducible k-points): 39 s on 32 vCPUs (AMD EPYC).", "Together these used 13 vCPU-hours."]}}